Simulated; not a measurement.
{"formula": "Au12Zn3In", "space_group": "P4/mmm", "property": "Mössbauer parameters", "of": {"nucleus": "197Au"}, "method": {"name": "r²SCAN", "program": "dft", "known_error": "Those of linear gold(I) were 11 to 38% too small, and those of square-planar gold(III) up to 1.9 mm/s off, most of all where the measured one is near zero."}, "notes": ["Spin–orbit coupling is left out, which can move the gradients at and beside Au and In. In our tests it moved some heavy elements' by next to nothing, and Bi's in Bi₂Se₃ by over half."], "caution": "Some of these results are doubtful; see the notes after them.", "structure": {"cell": {"a": 4.111, "c": 16.195}, "sites": [["Au", "1a", 0, 0, 0], ["Au", "1b", 0, 0, 0.5], ["Au", "2g", 0, 0, 0.2436], ["Au", "4i", 0, 0.5, 0.1219], ["Au", "4i", 0, 0.5, 0.3665], ["Zn", "1c", 0.5, 0.5, 0], ["Zn", "2h", 0.5, 0.5, 0.2453], ["In", "1d", 0.5, 0.5, 0.5]], "relaxed_in": "r²SCAN", "starting_structure": "a calculated one from the Alexandria database"}, "values": {"sites": {"Au1": {"isomer_shift_mm_per_s": null, "quadrupole_splitting_mm_per_s": -0.81, "Vzz_1e21_V_per_m2": -7.68, "asymmetry": 0, "Vzz_axis": "along c"}, "Au2": {"isomer_shift_mm_per_s": null, "quadrupole_splitting_mm_per_s": -0.91, "Vzz_1e21_V_per_m2": -8.61, "asymmetry": 0, "Vzz_axis": "along c"}, "Au3": {"isomer_shift_mm_per_s": null, "quadrupole_splitting_mm_per_s": -0.84, "Vzz_1e21_V_per_m2": -7.95, "asymmetry": 0, "Vzz_axis": "along c"}, "Au4": {"isomer_shift_mm_per_s": null, "quadrupole_splitting_mm_per_s": -1.07, "Vzz_1e21_V_per_m2": -10.1, "asymmetry": 0.03, "Vzz_axis": "at right angles to c"}, "Au5": {"isomer_shift_mm_per_s": null, "quadrupole_splitting_mm_per_s": -0.9, "Vzz_1e21_V_per_m2": -8.44, "asymmetry": 0.07, "Vzz_axis": "at right angles to c"}}}, "ground_state": {"method": "r²SCAN", "program": "dft", "energy_above_hull_meV_per_atom": 29, "magnetic_order": "none"}, "notes_on_the_results": {"notes": ["The parameters are for atoms at rest. Velocities are for the γ ray of 77.3 keV. The splitting has the sign of eQVzz, for the ground level's tabulated quadrupole moment Q of +547 mb (Stone, IAEA, INDC(NDS)-0833, 2021). A site's number counts its element's sites in the structure's order.", "At Au1 the isomer shift comes out as +0.04 mm/s.", "At Au2 the isomer shift comes out as +0.46 mm/s.", "At Au3 the isomer shift comes out as +0.02 mm/s.", "At Au3, a coarser mesh of k-points changes the quadrupole splitting by 0.05 mm/s.", "At Au4 the isomer shift comes out as +0.22 mm/s.", "At Au5 the isomer shift comes out as +0.07 mm/s.", "By Löwdin's projections in the DFT code, Au2's d orbitals hold 9.73 electrons, and dxy + dx²−y² − (dxz + dyz)/2 − dz² is −0.05, with z along the axis of Vzz; Au4's d orbitals hold 9.78 electrons, and dxy + dx²−y² − (dxz + dyz)/2 − dz² is +0.01, with z along the axis of Vzz; Au5's d orbitals hold 9.75 electrons, and dxy + dx²−y² − (dxz + dyz)/2 − dz² is −0.01, with z along the axis of Vzz. These counts move charge from anions to cations, so they compare only between sites with like neighbours, and to about 0.03 electron. A positive imbalance makes Vzz more positive, but uneven p orbitals, which aren't counted, often outweigh it.", "The isomer shift is against a source in Pt, from the density at the nucleus by a straight line that is fitted to the measured shifts of 12 sites. It misses those by nearly a fifth of their range, so the shift isn't given as a value."]}, "run_times": {"this_property": ["r²SCAN single point with electric field gradients (16 atoms, 676 k-points): 2.1 min on 4 vCPUs (Intel Xeon).", "r²SCAN single point with electric field gradients on a coarser k-mesh as a check (16 atoms, 324 k-points): 19 s on 4 vCPUs (Intel Xeon).", "r²SCAN single point (16 atoms, 768 k-points): 36 s on 16 vCPUs (Intel Xeon).", "Together these used 19 vCPU-minutes."]}}